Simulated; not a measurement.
{"formula": "SrC2O2N2", "space_group": "R3c", "property": "refractive index and optical absorption", "method": {"name": "r²SCAN by independent particles, moved to HSE06's gap, without excitons, local fields, phonons or spin–orbit coupling", "program": "dft", "known_error": "In our tests on 54 crystals with direct gaps over 1.2 eV, it missed the refractive index measured below the gap by 3% on average, while Abbe numbers were about a quarter too high, and absorption near the edge was often only half the measured."}, "notes": ["Local fields, which are strong in a molecule or a molecular ion, would lower the index most along its bonds, and can halve the birefringence, though they hardly changed a carbonate's.", "Coordinates of k are in the reciprocal axes of the conventional cell.", "The remaining notes are on the crystal's structure and ground state.", "The gap in r²SCAN is typically 20 to 30% too narrow, by our tests."], "values": {"refractive_index_at_long_wavelengths": 1.79, "electronic_permittivity": 3.19, "refractive_index_at_589_nm": 1.82, "refractive_index_at_589_nm_by_polarisation": {"across c": 1.93, "along c": 1.57}, "birefringence_at_long_wavelengths": 0.332, "birefringence_at_589_nm": 0.359, "abbe_number": 36, "onset_of_direct_absorption_at_1_per_μm_eV": 5.7, "onset_above_band_gap_eV": 0.32, "onset_of_direct_absorption_at_10_per_μm_eV": 6.17, "direct_absorption_at_589_nm_per_μm": 0, "efficiency_of_an_ideal_solar_cell_0.5_μm_thick_by_direct_absorption_percent": 0.0}, "structure": {"cell": {"a": 11.913, "c": 12.558}, "sites": [["Sr", "18b", 0.0049, 0.3574, 0], ["C", "18b", 0.1204, 0.022, 0.1416], ["C", "18b", 0.1263, 0.0423, 0.8811], ["O", "18b", 0.141, 0.4277, 0.8132], ["O", "18b", 0.1703, 0.4175, 0.5421], ["N", "18b", 0.0231, 0.1247, 0.6406], ["N", "18b", 0.0441, 0.1306, 0.3827]], "relaxed_in": "r²SCAN", "starting_structure": "a measured one from the Crystallography Open Database"}, "ground_state": {"method": "r²SCAN", "program": "dft", "energy_above_hull_meV_per_atom": 0, "magnetic_order": "none"}, "notes_on_the_results": {"notes": ["Every transition is moved up by 0.91 eV, which makes the least direct gap 5.40 eV, as in HSE06. The band gap in HSE06 is 5.38 eV, and without phonons nothing is absorbed between the two.", "The transition across r²SCAN's least direct gap, at the zone-boundary point k = (0.5, 0.5, 0), is weak: its Kane energy 2|p|²/m is 0.02 eV, as a mean over polarisations (0.03 across c and 0.00 along c). That is summed over the 2 transitions within about 0.03 eV of the lowest. The first transition at that point whose mean Kane energy is 1 eV or more lies 1.05 eV higher.", "Direct absorption that is under 1 per μm, but can still matter in a thick piece, begins at the least direct gap of 5.40 eV.", "The polarisations' onsets lie close together: their spread, from where one reaches 1 per μm to where all do, is 0.05 eV.", "Up to 12 eV, the mean ε₂, smoothed, has peaks of 12 at 6.7 eV and 1.9 at 10.4 eV.", "The onsets share the error of HSE06's gap. In our tests on crystals other than halides to which it gave 4 to 6 eV, HSE06 missed 14 measured band gaps by 0.4 eV on average, nearly always too narrow, and 28 edges of absorption by as much, either way."]}, "run_times": {"this_property": ["HSE06 single point with band energies (42 atoms, 3×3×3 k-mesh, bands at 1 k-point): 95 s on 16 vCPUs (AMD EPYC).", "r²SCAN single point with independent-particle optics, 2 runs (42 atoms, 54 k-points): 15 s (1 k-point for the optics, 99 empty bands) and 6.4 min (145 empty bands) on 16 vCPUs (AMD EPYC).", "Together these used 2.2 vCPU-hours."]}}